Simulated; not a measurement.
{"formula": "MgZr2Zn2", "space_group": "P4/mbm", "property": "plasma frequency and Fermi velocity", "method": {"name": "r²SCAN", "program": "The DFT code and BoltzTraP2 26.3.1", "known_error": "In our tests on 28 metals, its plasma frequencies missed the measured ones by 13% in the median and were mostly too high, most of all in the magnets Fe and FeSn, at 1.7 and 2.6 times the measured."}, "notes": ["BoltzTraP2 interpolated the bands from 285 irreducible k-points. The sums over the Fermi surface are at 300 K, without spin–orbit coupling. The plasma frequency is Drude's, unscreened. All electrons are taken to have one mean free path λ, which isn't calculated. Correlations that make electrons heavier are left out."], "values": {"plasma_frequency_eV": 2.51, "rms_fermi_velocity_1e5_m_per_s": 2.94, "resistivity_times_mean_free_path_1e-16_ohm_m2": 25.0, "lowest_plasma_frequency_eV": 2.44, "highest_plasma_frequency_eV": 2.65, "resistivity_times_mean_free_path_along_best_axis_1e-16_ohm_m2": 23.5, "resistivity_times_mean_free_path_along_worst_axis_1e-16_ohm_m2": 25.9}, "structure": {"cell": {"a": 7.404, "c": 3.498}, "sites": [["Mg", "2a", 0, 0, 0], ["Zr", "4h", 0.1733, 0.6733, 0.5], ["Zn", "4g", 0.376, 0.876, 0]], "relaxed_in": "r²SCAN", "starting_structure": "a calculated one from the Alexandria database"}, "ground_state": {"method": "r²SCAN", "program": "dft", "energy_above_hull_meV_per_atom": 27, "magnetic_order": "none"}, "notes_on_the_results": {"notes": ["The plasma frequency is 2.44 eV in the ab plane and 2.65 along c, with a root mean square of 2.51. On their own k-mesh, these sums have 0.54 states per eV and atom at the Fermi level.", "The resistivity times λ is 25.9 × 10⁻¹⁶ Ω m² in the ab plane and 23.5 along c, with a harmonic mean of 25.0."]}, "run_times": {"this_property": ["r²SCAN single point with band energies (10 atoms, 224 k-points, bands at 54 k-points): 16 s on 4 vCPUs (AMD EPYC).", "r²SCAN single point with band energies, 4 runs (10 atoms, 224 k-points): from 8 s (bands at 120 k-points) to 15 s (bands at 320 k-points) on 16 vCPUs (AMD EPYC), summing to 47 s.", "BoltzTraP2, band interpolation and Boltzmann transport, 3 runs (10 atoms, 6 bands): from 2 s (54 irreducible k-points) to 3 s (285 irreducible k-points) on 4 vCPUs (Intel Xeon), summing to 8 s.", "Together these used 14 vCPU-minutes."]}}